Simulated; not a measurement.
{"formula": "NbSe2", "space_group": "P6_3mc", "property": "orbital make-up of the electronic states", "method": {"name": "r²SCAN+rVV10, with Löwdin's projections of the states", "program": "our DFT code", "known_error": "In our tests on 61 crystals, our DFT code and VASP agreed within 0.05 eV on a centre and 1 point on a share nine times in ten, but another choice of orbitals often changes a share by 10 to 60% of itself, and typically moves a centre by 0.1 eV, or by 0.3 for an early metal's d and 0.7 for a metal's p."}, "notes": ["Our DFT code projects the states on free atoms' orbitals, made orthogonal by Löwdin's method, and our own script averages over energy, so counts and shares are approximate.", "A shell's centre is the mean energy of the middle 80% of its filled states, over all its element's atoms, and its marks are the means around their 10% and 90% points. Its count includes its share of the bonds, so a formally empty shell has one too.", "Energies are from the Fermi level, and states are counted down to −17 eV. A shell may have gaps between its marks, so its centre is a mean and needn't be a level. Weight in a distant band can pull a mark far out, and the centre too.", "Densities of states are of both spins, and are converged to about 5%, except beside narrow peaks and in dips. Those at the Fermi level are averaged over about 0.1 eV, so beside a steep edge they take in its tail.", "The rest of the states lies in shells that aren't named, such as most elements' outer s, or in no orbital, as between the atoms. Most metals' empty p shells aren't projected on, so their neighbours' counts and shares take in part of that weight.", "These states are calculated without spin–orbit coupling, which would split Se 4p.", "The remaining notes are on the crystal's structure and ground state.", "r²SCAN+rVV10 can give a metal moments that are too large, or that the real one lacks, and can choose the wrong order."], "caution": "The crystal's structure or ground state is in some doubt; see the notes after the results.", "values": {"filled_shells": {"Nb 4d": {"electrons_per_atom": 4.1, "centre_eV": null, "lower_mark_eV": null, "upper_mark_eV": -0.7}, "Se 4p": {"electrons_per_atom": 4.3, "centre_eV": -3.04, "lower_mark_eV": -5.0, "upper_mark_eV": -1.3}}, "states_at_the_fermi_level_per_eV_per_atom": 0.34, "mean_states_per_eV_per_atom_in_ranges_from_the_fermi_level": {"−1.5 to 0 eV": 0.51, "−0.3 to 0 eV": 0.18, "0 to 0.3 eV": 0.6, "0 to 1.5 eV": 0.23}, "shares_at_the_fermi_level_percent": {"Nb 4d": 75, "Se 4p": 20, "the rest": 6}, "states_at_the_fermi_level_per_eV_per_atom_of_its_element": {"Nb 4d": 0.77, "Se 4p": 0.1}}, "structure": {"cell": {"a": 3.474, "c": 25.715}, "sites": [["Nb", "2b", "1/3", "2/3", 0], ["Nb", "2b", "1/3", "2/3", 0.2487], ["Se", "2a", 0, 0, 0.0646], ["Se", "2a", 0, 0, 0.435], ["Se", "2b", "1/3", "2/3", 0.684], ["Se", "2b", "1/3", "2/3", 0.8137]], "relaxed_in": "r²SCAN+rVV10", "starting_structure": "a calculated one from the Alexandria database"}, "ground_state": {"method": "r²SCAN+rVV10", "program": "our DFT code", "energy_above_hull_meV_per_atom": 0, "magnetic_order": "ferromagnetic", "kind_of_order_is_decided_in_this_method": false}, "notes_on_the_results": {"notes": ["Part of Nb 4d lies far down, among the s bands, which pull its lower mark down to −8.1 eV, and can pull its centre too, which comes out at −2.93 eV, so neither is given as a value.", "Within 1.5 eV of the Fermi level the density of states, per eV and atom and averaged over about 0.1 eV, is highest (1.08) at the lower end of that range. Within 1.5 eV of the Fermi level it is lowest (0.030) at +1.20 eV.", "The remaining notes are on the crystal's structure and ground state.", "The crystal's relaxation moved far from the starting structure.", "The crystal's relaxation began in space group C222_1 with 12 atoms in the primitive cell, and didn't keep that symmetry, though it ended within 0.03 Å of some that it had lacked.", "The magnetic order is undecided, since the lowest states are too close to rank with confidence."]}, "run_times": {"this_property": ["Our DFT code, r²SCAN+rVV10 single point with density of states (12 atoms, 432 k-points, 1,452-point k-mesh for the density of states, spin-polarised): 3.4 min on 16 vCPUs (AMD EPYC)."]}}